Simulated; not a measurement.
{"subject": "A step of wet etching: the Si–Si bond of SiF₂–Si on an edge of a ten-atom cage cut from silicon and capped with H, as on a (100) face, attacked in water by water, helped by H₃PO₄, with 3 further water molecules", "context": "The cluster is a free molecule that stands for one site of silicon, with no lattice to hold it. The etchant is met in hot phosphoric acid. Clusters and etchants are crossed systematically, so this needn't be a workable etch, and one step's rate isn't a film's etch rate.", "cluster_smiles": "F[Si:1]1(F)[SiH]2[SiH2][SiH]3[SiH2][SiH]([SiH2]2)[SiH2][SiH:2]1[SiH2]3", "etchant_smiles": "[OH2:3].OP(O)(O)=O", "numbered_atoms": "1 is the centre, 2 leaves it, and 3 or an atom like it attacks. Protons on N, O, S and halogens are free to move, so the names are of the starting forms.", "total_charge": 0, "method": {"search": "A learned potential (OrbMol-v2), with a correction for the solvent that we fitted to DFT, searched at random for the complexes, intermediates and saddles, with protons passing directly or by way of the other molecules. It kept only paths on which the named etchant breaks the named bond, though a water may bind the centre too, and which leave the cluster's other bonds whole. So an attack by another of the molecules, on another bond or on a capping group may be faster. Most of that search ran on a quicker network that we taught to copy the potential, which then refined the lowest. All structures are closed shells, so no path by way of radicals, or of the solid's own electrons and holes, was searched.", "structures_and_vibrations": "B3LYP-D4 in PySCF, in a C-PCM continuum of water with SMD's radii (but at least 2 Å for metals), then converged the lowest candidates, followed each saddle downhill to both its ends by relaxations in short steps, and gave the vibrations, by differences of its forces. Its basis is def2-SVP on H to F, and def2-TZVP on heavier atoms without the main groups' f functions, with diffuse functions on N, chalcogens and halogens. Every structure, vibration and energy here is from DFT or beyond. ", "energies": "Final energies are single points by PySCF, in the def2-TZVPD basis with density fitting, in SMD's continuum of water at 25 °C, with SMD18's radii for Br and I and at least 2 Å for each metal. Elements past Kr have def2's scalar-relativistic core potentials, and there is no other relativity, no spin–orbit coupling and no counterpoise correction. The second continuum is C-PCM, with 1.2 times the van der Waals radii (1.32 Å for H, and at least 2.4 Å for metals) and no surface tensions. The values in a vacuum are on the same structures. There most ions with two or more negative charges don't bind their last electrons, which only the basis holds in. CCSD(T) is a composite estimate of its basis limit in a vacuum, with ωB97M-V's solvation energy added: Hartree–Fock in quadruple zeta, MP2's correlation extrapolated from triple and quadruple zeta (both by PySCF), and Psi4's DLPNO-CCSD(T) less its local MP2 in triple zeta, with its normal cut-offs, but for a tight one on pairs and looser ones on triples. The bases are jun-cc-pV(n+d)Z for H, B to F and Al to Cl, cc-pwCVnZ for the d block, and aug-cc-pwCVnZ less its highest diffuse shell for the heavier p block, with core potentials from Cu on. The d block's outer cores and the heavier p block's d shells are correlated, and other cores are frozen. On 14 small reactions of ours, the local approximation was 0.014 eV (0.6% of their mean size) from canonical CCSD(T) on average, and at most 0.04 eV (3%), and bound every complex a little too weakly.", "charges_and_bond_orders": "Charges, Wiberg's bond orders (both in intrinsic atomic orbitals) and frontier levels are ωB97M-V's in SMD. Atoms are numbered by their lines in that point's own structure, and angles are in degrees.", "free_energies": "A free energy adds to each method's energy the zero-point and thermal terms of a rigid rotor and harmonic oscillator, with Grimme's free-rotor entropy for soft modes, at 1 mol/L. Each state is the lowest arrangement that was found for it, with no symmetry number or entropy of conformers, so values are for one bond. Changes of conformer and of hydrogen bonds, the moves of protons away from an intermediate's centre or within the reactants' and products' complexes, and a metal's uptake of water are all taken to be fast.", "barriers_and_rates": "The barrier is the largest rise in free energy along the path, from the separate reactants, their complex, or any intermediate that is reached before that rise's top. B3LYP-D4, with estimated thermal terms, judges which minima off the path are so reached. But where such a minimum seemed deep enough to raise the barrier, and its way in lay within about 30 kJ/mol of that top, ωB97M-V at 25 °C settles it for all methods. Every method's barrier is along the path that is lowest by ωB97M-V, which needn't be its own lowest. Rates are Eyring's, with no tunnelling or recrossing. The continuum is that of pure water at 25 °C at every temperature, which is a rough stand-in for a hot or concentrated bath, and its own entropy is counted in the energy. Bringing molecules together costs a gas's entropy here, so a barrier from the separate reactants probably grows too fast with temperature, by roughly 15 kJ/mol in 100 K, and these rates give no reliable activation energy."}, "known_errors": "These calculations missed their check against measurements, in every method. On 31 measured rates of molecules in water, ωB97M-V's barriers are 13 kJ/mol (17%) off on average, which is over a hundredfold in rate. It orders 49 of 53 clearly different pairs of molecules' rates rightly, but its differences are about as far off as the measured ones are large. Against 19 etch rates of Si, Ge and their compounds, each taken as one site's barrier, it's 27 kJ/mol (30%) off, and orders only 16 of 21 clear pairs rightly, so it doesn't predict selectivities. Its 22 activation energies are 30 kJ/mol (51%) too low on average. No molecule tested an oxidation, fluoride's attack on Si, or any bond of Si or Ge but Si–O, and nothing tested HfO₂, ZrO₂, a low-k film or any III–V compound but AlN. For Si–Si and Si–H bonds, ωB97M-V's barriers are 4 kJ/mol (5%) off on average against five etch rates of silicon, in baths with no oxidant. Water's own path also runs in such a bath, so a barrier above water's doesn't mean that this etchant slows the step. In our own tests, three new searches in place of the one, with an earlier and less thorough way of following them up, moved 102 barriers by 4 kJ/mol (6%) on average, 13 of them by over 10, and by at most 26. Converging and vibrating the structures again in a triple-zeta basis on every atom moved 21 smaller cases' barriers by 1.2 kJ/mol (1.4%) on average, and by at most 4. The forces leave out the grid's response. Adding it, on a finer grid, moved 34 structures' free energies by 0.3 kJ/mol on average (0.4% of a typical barrier), and by at most 3.", "separate_reactants": {"about": "The zero of every level is the cluster alone at 1 mol/L, and the etchant together with its waters at 1 mol/L, each in the continuum.", "cluster": {"centre": "Si2", "centre's_charge": 1.21, "centre's_neighbours": [{"atoms": "Si2–Si11", "group": "SiH(Si)(Si), which leaves", "length_ang": 2.346, "bond_order": 0.93, "charge": -0.04}, {"atoms": "Si2–F1", "group": "F", "length_ang": 1.63, "bond_order": 0.63, "charge": -0.58, "hydrogen_bonds_accepted": 0, "angle_from_the_leaving_atom": 110}, {"atoms": "Si2–F3", "group": "F", "length_ang": 1.63, "bond_order": 0.63, "charge": -0.58, "hydrogen_bonds_accepted": 0, "angle_from_the_leaving_atom": 110}, {"atoms": "Si2–Si4", "group": "SiH(Si)(Si)", "length_ang": 2.348, "bond_order": 0.93, "charge": -0.04, "angle_from_the_leaving_atom": 115}], "highest_filled_eV": -9.272, "lowest_empty_eV": 0.209}, "etchant_with_its_waters": {"molecules": "H₃PO₄ + 4 H₂O", "highest_filled_eV": -11.133}}, "mechanism": "associative: the centre takes a new group, and the bond breaks afterwards", "lowest_path_found": [{"point": "the reactants' complex", "molecules": "Si₁₀H₁₄F₂ + H₃PO₄ + 4 H₂O", "free_energy_at_25_C_kJ_per_mol": {"ωB97M-V": 20.8, "PBE0-D3(BJ)": 28.5, "r²SCAN-D4": 30.8, "LC-ωPBE-D3(BJ)": 18.1, "ωB97M-V in C-PCM": 29.7}, "energy_without_thermal_terms_by_ωB97M-V_kJ_per_mol": -38.7, "centre": "Si2", "centre's_charge": 1.19, "centre's_neighbours": [{"atoms": "Si2–Si11", "group": "SiH(Si)(Si), which leaves", "length_ang": 2.346, "bond_order": 0.93, "charge": -0.01}, {"atoms": "Si2–F1", "group": "F", "length_ang": 1.629, "bond_order": 0.63, "charge": -0.57, "hydrogen_bonds_accepted": 0, "angle_from_the_leaving_atom": 118}, {"atoms": "Si2–F3", "group": "F", "length_ang": 1.661, "bond_order": 0.57, "charge": -0.61, "hydrogen_bonds_accepted": 0, "angle_from_the_leaving_atom": 102}, {"atoms": "Si2–Si4", "group": "SiH(Si)(Si)", "length_ang": 2.346, "bond_order": 0.93, "charge": -0.01, "angle_from_the_leaving_atom": 116}]}, {"point": "saddle 1", "what": "Between the two ends of its descents, Si2–O13 forms, H40 moves from O13 to O17 and H42 moves from O18 to O19.", "unstable_mode_per_cm": "577i", "that_mode_mostly_changes": ["O13–H40", "O17–H40"], "free_energy_at_25_C_kJ_per_mol": {"ωB97M-V": 64.2, "PBE0-D3(BJ)": 59.3, "r²SCAN-D4": 55.1, "LC-ωPBE-D3(BJ)": 56.3, "ωB97M-V in C-PCM": 77.4}, "energy_without_thermal_terms_by_ωB97M-V_kJ_per_mol": 8.3, "centre": "Si2", "centre's_charge": 1.19, "centre's_neighbours": [{"atoms": "Si2–Si11", "group": "SiH(Si)(Si), which leaves", "length_ang": 2.352, "bond_order": 0.91, "charge": -0.03}, {"atoms": "Si2–F1", "group": "F", "length_ang": 1.725, "bond_order": 0.48, "charge": -0.64, "hydrogen_bonds_accepted": 0, "angle_from_the_leaving_atom": 94}, {"atoms": "Si2–F3", "group": "F", "length_ang": 1.679, "bond_order": 0.56, "charge": -0.57, "hydrogen_bonds_accepted": 1, "angle_from_the_leaving_atom": 116}, {"atoms": "Si2–Si4", "group": "SiH(Si)(Si)", "length_ang": 2.363, "bond_order": 0.91, "charge": -0.02, "angle_from_the_leaving_atom": 114}, {"atoms": "Si2–O13", "group": "OH", "length_ang": 1.929, "bond_order": 0.42, "charge": -0.76, "hydrogen_bonds_accepted": 2, "angle_from_the_leaving_atom": 96}], "other_changing_bonds": [{"atoms": "O13–H40", "length_ang": 1.245, "bond_order": 0.38}, {"atoms": "O17–H40", "length_ang": 1.166, "bond_order": 0.46}, {"atoms": "O18–H42", "length_ang": 1.417, "bond_order": 0.25}, {"atoms": "O19–H42", "length_ang": 1.064, "bond_order": 0.58}]}, {"point": "intermediate 1", "what": "an adduct", "molecules": "Si₁₀H₁₅OF₂⁻ + H₃PO₄ + H₃O⁺ + 2 H₂O", "free_energy_at_25_C_kJ_per_mol": {"ωB97M-V": 36.7, "PBE0-D3(BJ)": 36.6, "r²SCAN-D4": 32.5, "LC-ωPBE-D3(BJ)": 32.2, "ωB97M-V in C-PCM": 51.3}, "energy_without_thermal_terms_by_ωB97M-V_kJ_per_mol": -29.1, "centre": "Si2", "centre's_charge": 1.2, "centre's_neighbours": [{"atoms": "Si2–Si11", "group": "SiH(Si)(Si), which leaves", "length_ang": 2.355, "bond_order": 0.9, "charge": -0.02}, {"atoms": "Si2–F1", "group": "F", "length_ang": 1.766, "bond_order": 0.43, "charge": -0.62, "hydrogen_bonds_accepted": 1, "angle_from_the_leaving_atom": 92}, {"atoms": "Si2–F3", "group": "F", "length_ang": 1.81, "bond_order": 0.4, "charge": -0.62, "hydrogen_bonds_accepted": 1, "angle_from_the_leaving_atom": 90}, {"atoms": "Si2–Si4", "group": "SiH(Si)(Si)", "length_ang": 2.36, "bond_order": 0.89, "charge": -0.04, "angle_from_the_leaving_atom": 113}, {"atoms": "Si2–O19", "group": "OH", "length_ang": 1.707, "bond_order": 0.67, "charge": -0.82, "hydrogen_bonds_accepted": 1, "angle_from_the_leaving_atom": 123}]}, {"point": "saddle 2", "what": "Between the two ends of its descents, Si2–Si11 breaks, H36 moves from O13 to Si11 and H44 moves from O17 to O13.", "unstable_mode_per_cm": "64i", "that_mode_mostly_changes": ["Si11–H36", "Si2–Si11"], "free_energy_at_25_C_kJ_per_mol": {"ωB97M-V": 78.7, "PBE0-D3(BJ)": 80.5, "r²SCAN-D4": 78.8, "LC-ωPBE-D3(BJ)": 94.2, "ωB97M-V in C-PCM": 98.2}, "energy_without_thermal_terms_by_ωB97M-V_kJ_per_mol": 15.8, "centre": "Si2", "centre's_charge": 1.59, "centre's_neighbours": [{"atoms": "Si2–Si11", "group": "SiH(Si)(Si), which leaves", "length_ang": 3.459, "bond_order": 0.11, "charge": -0.43}, {"atoms": "Si2–F1", "group": "F", "length_ang": 1.629, "bond_order": 0.6, "charge": -0.56, "hydrogen_bonds_accepted": 1, "angle_from_the_leaving_atom": 79}, {"atoms": "Si2–F3", "group": "F", "length_ang": 1.624, "bond_order": 0.62, "charge": -0.59, "hydrogen_bonds_accepted": 0, "angle_from_the_leaving_atom": 170}, {"atoms": "Si2–Si4", "group": "SiH(Si)(Si)", "length_ang": 2.325, "bond_order": 0.93, "charge": -0.04, "angle_from_the_leaving_atom": 82}, {"atoms": "Si2–O13", "group": "OH", "length_ang": 1.652, "bond_order": 0.73, "charge": -0.85, "hydrogen_bonds_accepted": 1, "angle_from_the_leaving_atom": 71}], "other_changing_bonds": [{"atoms": "Si11–H36", "length_ang": 2.513, "bond_order": 0.06}]}, {"point": "the products' complex", "molecules": "Si₁₀H₁₆OF₂ + H₃PO₄ + 3 H₂O", "free_energy_at_25_C_kJ_per_mol": {"ωB97M-V": -69.7, "PBE0-D3(BJ)": -51.4, "r²SCAN-D4": -67.0, "LC-ωPBE-D3(BJ)": -58.2, "ωB97M-V in C-PCM": -68.0}, "energy_without_thermal_terms_by_ωB97M-V_kJ_per_mol": -125.8, "centre": "Si2", "centre's_charge": 1.63, "centre's_neighbours": [{"atoms": "Si2–Si11", "group": "SiH₂(Si)(Si), which leaves", "length_ang": 5.135, "bond_order": 0, "charge": 0.21}, {"atoms": "Si2–F1", "group": "F", "length_ang": 1.615, "bond_order": 0.63, "charge": -0.58, "hydrogen_bonds_accepted": 0}, {"atoms": "Si2–F3", "group": "F", "length_ang": 1.623, "bond_order": 0.62, "charge": -0.58, "hydrogen_bonds_accepted": 0}, {"atoms": "Si2–Si4", "group": "SiH(Si)(Si)", "length_ang": 2.32, "bond_order": 0.92, "charge": -0.05}, {"atoms": "Si2–O13", "group": "OH", "length_ang": 1.612, "bond_order": 0.81, "charge": -0.9, "hydrogen_bonds_accepted": 1}]}], "barrier": {"at_25_C_kJ_per_mol": {"ωB97M-V": 78.7, "PBE0-D3(BJ)": 80.5, "r²SCAN-D4": 78.8, "LC-ωPBE-D3(BJ)": 94.2, "ωB97M-V in C-PCM": 98.2}, "range_over_the_methods_kJ_per_mol": 19.5, "that_range_as_percent_of_ωB97M-V's_barrier": 25, "by_ωB97M-V_it_runs": "from the separate reactants to saddle 2", "its_parts_by_ωB97M-V_kJ_per_mol": {"energy_in_a_vacuum": -10.0, "the_continuum": 25.9, "zero_point_energy": 2.7, "thermal_enthalpy": -0.9, "minus_T_times_entropy": 61.1}, "the_same_rise_by_the_structures'_B3LYP-D4_kJ_per_mol": 107.1}, "rates": [{"celsius": 25, "barrier_by_ωB97M-V_kJ_per_mol": 78.7, "log10_of_the_rate_per_second_with_1_mol_per_L_of_etchant": {"ωB97M-V": -1.0, "PBE0-D3(BJ)": -1.3, "r²SCAN-D4": -1.0, "LC-ωPBE-D3(BJ)": -3.7, "ωB97M-V in C-PCM": -4.4}, "log10_of_the_dilute_rate_constant_from_the_separate_reactants_by_ωB97M-V_L_per_mol_s": -1.0}, {"celsius": 80, "barrier_by_ωB97M-V_kJ_per_mol": 90.7, "log10_of_the_rate_per_second_with_1_mol_per_L_of_etchant": {"ωB97M-V": -0.5, "PBE0-D3(BJ)": -0.8, "r²SCAN-D4": -0.6, "LC-ωPBE-D3(BJ)": -2.8, "ωB97M-V in C-PCM": -3.4}}, {"celsius": 160, "barrier_by_ωB97M-V_kJ_per_mol": 108.3, "log10_of_the_rate_per_second_with_1_mol_per_L_of_etchant": {"ωB97M-V": -0.1, "PBE0-D3(BJ)": -0.3, "r²SCAN-D4": -0.1, "LC-ωPBE-D3(BJ)": -2.0, "ωB97M-V in C-PCM": -2.5}}], "another_path": {"mechanism": "associative: the centre takes a new group, and the bond breaks afterwards", "points": ["the reactants' complex", "saddle 1", "intermediate 1", {"point": "saddle 3", "what": "Between the two ends of its descents, Si2–Si11 breaks.", "unstable_mode_per_cm": "49i", "that_mode_mostly_changes": ["Si2–Si11"], "free_energy_at_25_C_kJ_per_mol": {"ωB97M-V": 79.4, "PBE0-D3(BJ)": 80.6, "r²SCAN-D4": 78.8, "LC-ωPBE-D3(BJ)": 94.4, "ωB97M-V in C-PCM": 95.6}, "energy_without_thermal_terms_by_ωB97M-V_kJ_per_mol": 18.1, "centre": "Si2", "centre's_charge": 1.6, "centre's_neighbours": [{"atoms": "Si2–Si11", "group": "SiH(Si)(Si), which leaves", "length_ang": 3.464, "bond_order": 0.11, "charge": -0.43}, {"atoms": "Si2–F1", "group": "F", "length_ang": 1.627, "bond_order": 0.6, "charge": -0.57, "hydrogen_bonds_accepted": 1, "angle_from_the_leaving_atom": 78}, {"atoms": "Si2–F3", "group": "F", "length_ang": 1.623, "bond_order": 0.62, "charge": -0.59, "hydrogen_bonds_accepted": 0, "angle_from_the_leaving_atom": 169}, {"atoms": "Si2–Si4", "group": "SiH(Si)(Si)", "length_ang": 2.325, "bond_order": 0.93, "charge": -0.05, "angle_from_the_leaving_atom": 82}, {"atoms": "Si2–O13", "group": "OH", "length_ang": 1.649, "bond_order": 0.73, "charge": -0.85, "hydrogen_bonds_accepted": 1, "angle_from_the_leaving_atom": 71}]}, {"point": "intermediate 2", "what": "an intermediate with the bond broken and a new group on the centre", "molecules": "Si₁₀H₁₅OF₂⁻ + H₃PO₄ + H₃O⁺ + 2 H₂O", "free_energy_at_25_C_kJ_per_mol": {"ωB97M-V": 68.2, "PBE0-D3(BJ)": 64.5, "r²SCAN-D4": 57.4, "LC-ωPBE-D3(BJ)": 83.5, "ωB97M-V in C-PCM": 75.1}, "energy_without_thermal_terms_by_ωB97M-V_kJ_per_mol": 12.5, "centre": "Si2", "centre's_charge": 1.64, "centre's_neighbours": [{"atoms": "Si2–Si11", "group": "SiH(Si)(Si), which leaves", "length_ang": 4.303, "bond_order": 0, "charge": -0.41}, {"atoms": "Si2–F1", "group": "F", "length_ang": 1.614, "bond_order": 0.64, "charge": -0.58, "hydrogen_bonds_accepted": 0, "angle_from_the_leaving_atom": 138}, {"atoms": "Si2–F3", "group": "F", "length_ang": 1.625, "bond_order": 0.61, "charge": -0.57, "hydrogen_bonds_accepted": 1, "angle_from_the_leaving_atom": 110}, {"atoms": "Si2–Si4", "group": "SiH(Si)(Si)", "length_ang": 2.322, "bond_order": 0.93, "charge": -0.07, "angle_from_the_leaving_atom": 82}, {"atoms": "Si2–O13", "group": "OH", "length_ang": 1.627, "bond_order": 0.78, "charge": -0.87, "hydrogen_bonds_accepted": 1, "angle_from_the_leaving_atom": 40}], "imaginary_modes_counted_as_real_per_cm": ["12i"]}, {"point": "saddle 4", "what": "Between the two ends of its descents, H37 moves from O13 to Si11, H38 moves from O14 to O13 and H40 moves from O20 to O18.", "unstable_mode_per_cm": "570i", "that_mode_mostly_changes": ["O13–H37", "Si11–H37"], "free_energy_at_25_C_kJ_per_mol": {"ωB97M-V": 70.2, "PBE0-D3(BJ)": 63.5, "r²SCAN-D4": 53.2, "LC-ωPBE-D3(BJ)": 81.3, "ωB97M-V in C-PCM": 79.9}, "energy_without_thermal_terms_by_ωB97M-V_kJ_per_mol": 23.1, "centre": "Si2", "centre's_charge": 1.63, "centre's_neighbours": [{"atoms": "Si2–Si11", "group": "SiH(Si)(Si), which leaves", "length_ang": 4.179, "bond_order": 0, "charge": -0.29}, {"atoms": "Si2–F1", "group": "F", "length_ang": 1.621, "bond_order": 0.63, "charge": -0.58, "hydrogen_bonds_accepted": 0, "angle_from_the_leaving_atom": 125}, {"atoms": "Si2–F3", "group": "F", "length_ang": 1.64, "bond_order": 0.59, "charge": -0.57, "hydrogen_bonds_accepted": 1, "angle_from_the_leaving_atom": 127}, {"atoms": "Si2–Si4", "group": "SiH(Si)(Si)", "length_ang": 2.324, "bond_order": 0.92, "charge": -0.07, "angle_from_the_leaving_atom": 79}, {"atoms": "Si2–O13", "group": "OH", "length_ang": 1.607, "bond_order": 0.84, "charge": -0.92, "hydrogen_bonds_accepted": 1, "angle_from_the_leaving_atom": 38}], "other_changing_bonds": [{"atoms": "Si11–H37", "length_ang": 1.91, "bond_order": 0.44}, {"atoms": "O13–H37", "length_ang": 1.165, "bond_order": 0.45}, {"atoms": "O13–H38", "length_ang": 1.523, "bond_order": 0.18}, {"atoms": "O14–H38", "length_ang": 1.026, "bond_order": 0.65}, {"atoms": "O18–H40", "length_ang": 1.436, "bond_order": 0.23}, {"atoms": "O20–H40", "length_ang": 1.053, "bond_order": 0.59}]}, "the products' complex"], "barrier_at_25_C_kJ_per_mol": {"ωB97M-V": 79.4, "PBE0-D3(BJ)": 80.6, "r²SCAN-D4": 78.8, "LC-ωPBE-D3(BJ)": 94.4, "ωB97M-V in C-PCM": 95.6}}, "other_minima": [{"point": "intermediate 3", "what": "an adduct", "molecules": "Si₁₀H₁₇PO₄F₂ + 4 H₂O", "free_energy_at_25_C_kJ_per_mol": {"ωB97M-V": 13.1, "PBE0-D3(BJ)": 19.0, "r²SCAN-D4": 20.6, "LC-ωPBE-D3(BJ)": 8.6, "ωB97M-V in C-PCM": 21.4}, "energy_without_thermal_terms_by_ωB97M-V_kJ_per_mol": -49.1, "centre": "Si2", "centre's_charge": 1.19, "centre's_neighbours": [{"atoms": "Si2–Si11", "group": "SiH(Si)(Si), which leaves", "length_ang": 2.347, "bond_order": 0.91, "charge": -0.02}, {"atoms": "Si2–F1", "group": "F", "length_ang": 1.663, "bond_order": 0.58, "charge": -0.57, "hydrogen_bonds_accepted": 1, "angle_from_the_leaving_atom": 120}, {"atoms": "Si2–F3", "group": "F", "length_ang": 1.716, "bond_order": 0.49, "charge": -0.64, "hydrogen_bonds_accepted": 0, "angle_from_the_leaving_atom": 95}, {"atoms": "Si2–Si4", "group": "SiH(Si)(Si)", "length_ang": 2.345, "bond_order": 0.92, "charge": -0.01, "angle_from_the_leaving_atom": 116}, {"atoms": "Si2–O17", "group": "O(P)", "length_ang": 1.984, "bond_order": 0.36, "charge": -0.98, "hydrogen_bonds_accepted": 0, "angle_from_the_leaving_atom": 89}]}], "net_reaction": {"about": "That bond's reaction with the neutral reagent, between separate molecules in the continuum with no explicit water, each at 1 mol/L but for water, which is pure. Against eight measured equilibria, ωB97M-V's net reactions are 28 kJ/mol (109%) too favourable for the four in which HF replaces a borate's OH, and 6 (47%) off on average for the rest.", "smiles": "F[Si]1(F)[SiH]2[SiH2][SiH]3[SiH2][SiH]([SiH2]2)[SiH2][SiH]1[SiH2]3 + O >> O[Si](F)(F)[SiH]1[SiH2][SiH]2[SiH2][SiH2][SiH2][SiH]([SiH2]2)[SiH2]1", "free_energy_at_25_C_kJ_per_mol": {"ωB97M-V": -83.0, "PBE0-D3(BJ)": -61.2, "r²SCAN-D4": -75.7, "LC-ωPBE-D3(BJ)": -68.6, "CCSD(T)": -74.5, "ωB97M-V in C-PCM": -85.5}, "energy_without_thermal_terms_by_ωB97M-V_kJ_per_mol": -106.7}, "other_saddles_or_held_points": {"about": "These are the structures' own B3LYP-D4 energies, with no thermal terms, above the reactants' complex. None is on the paths above.", "list": [{"between": ["the reactants' complex", "an adduct"], "is_a_saddle": false, "energy_kJ_per_mol": 14.9, "changing_bonds_ang": ["Si–O 3.37"]}, {"between": ["the reactants' complex", "intermediate 3"], "is_a_saddle": false, "energy_kJ_per_mol": 15.6, "changing_bonds_ang": ["Si–O 3.77"]}, {"between": ["intermediate 2", "an adduct"], "is_a_saddle": false, "energy_kJ_per_mol": 88.0, "changing_bonds_ang": ["Si–Si 4.22"]}]}, "starts_in_the_search": 9094, "series": ["A bond on an edge of a ten-atom cage cut from silicon and capped with H, as on a (100) face, in which what changes is the centre's groups", "Si–Si bonds of a centre with F in cages cut from silicon, in which what changes is the site", "SiF₂–Si on an edge of a ten-atom cage cut from silicon and capped with H, as on a (100) face with each etchant"], "structures_ang": {"the separate cluster": ["F -0.947 2.317 -2.902", "Si 0.099 1.956 -1.706", "F 1.223 3.128 -1.841", "Si 1.082 -0.136 -2.120", "Si -0.638 -1.732 -2.007", "Si -1.687 -1.630 0.091", "Si -0.101 -2.027 1.776", "Si 1.587 -0.398 1.684", "Si 2.649 -0.502 -0.408", "Si 0.638 1.725 2.015", "Si -0.984 2.141 0.367", "Si -2.651 0.487 0.412", "H 1.729 -0.119 -3.462", "H -0.054 -3.086 -2.210", "H -1.624 -1.478 -3.092", "H -2.758 -2.667 0.150", "H 0.496 -3.379 1.594", "H -0.765 -1.987 3.108", "H 2.594 -0.653 2.754", "H 3.726 0.521 -0.493", "H 3.261 -1.846 -0.592", "H 1.689 2.777 1.952", "H -0.007 1.783 3.355", "H -1.562 3.508 0.496", "H -3.341 0.531 1.730", "H -3.653 0.766 -0.652"], "the reactants' complex": ["F 3.097 -0.292 1.231", "Si 1.836 0.719 1.440", "F 2.521 1.655 2.628", "Si -0.049 -0.140 2.539", "Si -0.822 1.716 3.760", "Si -1.276 3.486 2.276", "Si -2.947 2.785 0.779", "Si -2.179 0.942 -0.460", "Si -1.753 -0.782 1.070", "Si -0.317 1.676 -1.682", "Si 1.399 2.315 -0.223", "Si 0.608 4.145 1.028", "O -1.217 -4.849 -0.413", "O 1.079 -2.117 -2.624", "P 1.837 -1.668 -1.314", "O 3.145 -1.003 -1.855", "O 0.981 -0.831 -0.431", "O 2.415 -2.938 -0.602", "O 0.903 -4.116 1.093", "O 3.048 0.913 -3.605", "O -1.434 -2.905 -2.416", "H 0.345 -1.251 3.454", "H -2.083 1.379 4.480", "H 0.182 2.138 4.775", "H -1.775 4.657 3.056", "H -3.300 3.906 -0.136", "H -4.175 2.416 1.538", "H -3.253 0.512 -1.405", "H -2.995 -0.943 1.883", "H -1.491 -2.084 0.416", "H -0.754 2.910 -2.402", "H 0.118 0.709 -2.718", "H 2.648 2.678 -0.954", "H 1.668 4.665 1.935", "H 0.198 5.257 0.125", "H -1.351 -4.160 -1.103", "H -2.054 -4.878 0.077", "H 0.610 -3.527 1.805", "H 2.184 0.967 -4.047", "H 0.115 -2.380 -2.516", "H 1.801 -3.378 0.095", "H 0.079 -4.367 0.595", "H 3.047 -0.248 -2.524", "H 3.159 1.777 -3.177", "H -2.060 -2.190 -2.213", "H -1.742 -3.278 -3.259"], "saddle 1": ["F 0.308 -2.417 1.609", "Si -0.145 -0.849 1.052", "F 0.405 -0.242 2.518", "Si -2.290 -1.634 0.447", "Si -3.042 -0.425 -1.425", "Si -1.508 -0.602 -3.198", "Si -1.229 -2.866 -3.752", "Si -0.412 -4.036 -1.887", "Si -2.022 -3.878 -0.181", "Si 1.674 -3.106 -1.325", "Si 1.405 -0.855 -0.718", "Si 0.576 0.301 -2.582", "O -0.693 0.987 0.828", "O 3.286 3.582 1.182", "P 1.966 3.025 1.809", "O 2.397 1.639 2.466", "O 0.959 2.737 0.689", "O 1.500 3.999 2.855", "O -0.449 3.509 4.308", "O -1.948 1.894 3.103", "O 4.093 2.353 -0.963", "H -3.282 -1.498 1.554", "H -3.150 1.017 -1.045", "H -4.390 -0.877 -1.863", "H -2.041 0.143 -4.376", "H -0.277 -2.988 -4.892", "H -2.534 -3.440 -4.188", "H -0.230 -5.471 -2.258", "H -3.301 -4.425 -0.720", "H -1.638 -4.718 0.986", "H 2.311 -3.882 -0.226", "H 2.554 -3.230 -2.523", "H 2.719 -0.280 -0.303", "H 1.513 0.165 -3.733", "H 0.427 1.753 -2.290", "H -1.356 1.185 0.148", "H -0.135 3.078 5.123", "H 3.605 3.097 0.347", "H 1.672 0.991 2.605", "H 0.163 1.888 0.767", "H -1.078 2.831 3.805", "H 0.395 3.709 3.693", "H -1.513 1.562 2.277", "H -2.767 2.326 2.813", "H 3.493 2.552 -1.700", "H 4.009 1.393 -0.834"], "intermediate 1": ["F -1.341 0.998 1.270", "Si -0.353 -0.446 1.025", "F 0.514 -2.019 0.798", "Si 0.436 0.313 -1.066", "Si 0.783 2.633 -0.983", "Si 2.207 3.169 0.807", "Si 4.274 2.120 0.427", "Si 3.978 -0.208 0.334", "Si 2.524 -0.685 -1.452", "Si 3.158 -0.895 2.427", "Si 1.070 0.099 2.820", "Si 1.361 2.427 2.870", "O -1.638 -2.724 -2.742", "O -5.911 -0.922 -1.340", "P -4.345 -1.028 -1.139", "O -3.650 0.187 -1.824", "O -4.143 -0.911 0.403", "O -3.906 -2.314 -1.755", "O -1.784 -1.353 1.230", "O -3.162 2.161 -0.308", "O -0.148 -3.799 -1.052", "H -0.489 -0.001 -2.197", "H -0.503 3.372 -0.845", "H 1.426 3.109 -2.242", "H 2.408 4.648 0.853", "H 4.860 2.613 -0.852", "H 5.228 2.468 1.519", "H 5.301 -0.853 0.082", "H 2.400 -2.157 -1.636", "H 3.151 -0.142 -2.693", "H 3.067 -2.380 2.489", "H 4.153 -0.475 3.457", "H 0.524 -0.362 4.133", "H 2.330 2.822 3.933", "H 0.076 3.119 3.170", "H -0.995 -3.159 -2.019", "H -2.574 -2.536 -2.318", "H -1.650 -2.313 1.189", "H -2.474 1.804 0.299", "H -6.332 -0.124 -0.974", "H -3.180 -1.048 0.744", "H -1.257 -1.865 -2.999", "H -2.736 2.898 -0.774", "H -3.465 1.019 -1.235", "H 0.139 -3.152 -0.362", "H 0.669 -4.105 -1.477"], "saddle 2": ["F 0.010 -2.651 0.553", "Si -0.809 -2.123 -0.752", "F -1.654 -3.461 -1.117", "Si 0.600 -1.668 -2.544", "Si 2.776 -2.237 -1.852", "Si 3.891 -0.460 -0.812", "Si 3.983 1.211 -2.460", "Si 1.843 2.115 -2.779", "Si 0.315 0.472 -3.478", "Si 1.030 2.833 -0.705", "Si 0.546 0.833 0.427", "Si 2.718 0.253 1.096", "O -2.034 -1.129 -0.263", "O -3.884 -1.354 4.390", "P -3.171 -0.663 3.162", "O -3.837 0.608 2.746", "O -3.179 -1.777 2.057", "O -1.723 -0.405 3.644", "O 0.099 -2.135 3.320", "O -3.079 1.969 -0.970", "O -2.530 2.340 1.484", "H 0.192 -2.671 -3.577", "H 2.680 -3.437 -0.975", "H 3.521 -2.644 -3.078", "H 5.279 -0.916 -0.501", "H 4.533 0.640 -3.724", "H 4.903 2.307 -2.039", "H 1.895 3.167 -3.839", "H 0.405 0.269 -4.954", "H -1.076 0.923 -3.187", "H -0.217 3.616 -0.979", "H 1.993 3.814 -0.110", "H 0.037 1.433 1.740", "H 3.562 1.297 1.761", "H 2.717 -0.907 2.043", "H -1.671 -0.228 -0.094", "H -3.407 1.060 -1.075", "H -4.842 -1.506 4.294", "H -3.087 1.634 2.019", "H 0.963 -1.730 3.507", "H -0.997 -1.133 3.518", "H 0.126 -2.351 2.369", "H -2.274 2.004 -1.515", "H -2.813 -1.512 1.164", "H -2.746 2.205 0.477", "H -1.584 2.096 1.608"], "the products' complex": ["F -0.699 0.835 2.995", "Si 0.454 1.119 1.900", "F 0.691 2.716 2.069", "Si 2.447 -0.014 2.258", "Si 3.418 -0.155 0.121", "Si 2.537 -1.848 -1.251", "Si 2.410 -3.856 -0.043", "Si 0.980 -3.571 1.796", "Si 2.034 -2.088 3.276", "Si -1.141 -2.758 1.154", "Si -1.299 -2.597 -1.180", "Si 0.438 -1.410 -2.228", "O -0.107 0.804 0.422", "O -2.589 0.819 -0.203", "P -3.386 2.081 -0.234", "O -4.862 1.907 0.313", "O -3.537 2.660 -1.678", "O -2.878 3.199 0.723", "O -1.596 2.264 -3.282", "O -0.756 4.460 0.123", "O 0.456 2.690 -1.554", "H 3.282 0.840 3.148", "H 3.285 1.172 -0.542", "H 4.871 -0.433 0.293", "H 3.520 -2.020 -2.362", "H 3.761 -4.257 0.440", "H 1.897 -4.938 -0.929", "H 0.803 -4.878 2.493", "H 1.207 -1.864 4.493", "H 3.344 -2.654 3.701", "H -1.406 -1.457 1.814", "H -2.172 -3.719 1.638", "H -1.205 -3.996 -1.687", "H 0.515 -1.929 -3.625", "H 0.150 0.039 -2.315", "H -1.560 1.340 -3.575", "H -2.624 -2.062 -1.595", "H -1.094 0.802 0.184", "H -5.365 1.178 -0.089", "H -2.010 3.700 0.458", "H -0.782 2.393 -2.731", "H -2.759 2.472 -2.331", "H -0.263 3.907 -0.535", "H -0.208 4.419 0.924", "H 1.381 2.760 -1.833", "H 0.416 1.929 -0.932"], "saddle 3": ["F 0.202 -2.510 0.912", "Si -0.634 -2.081 -0.416", "F -1.572 -3.392 -0.606", "Si 0.685 -1.836 -2.315", "Si 2.934 -2.269 -1.779", "Si 4.123 -0.354 -1.139", "Si 3.908 1.168 -2.915", "Si 1.703 1.962 -3.002", "Si 0.217 0.190 -3.420", "Si 1.101 2.812 -0.903", "Si 0.918 0.896 0.438", "Si 3.192 0.489 0.844", "O -1.781 -0.957 -0.038", "O -5.052 -1.290 3.627", "P -3.672 -0.944 2.952", "O -3.250 0.416 3.397", "O -3.960 -1.061 1.414", "O -2.675 -2.070 3.356", "O -0.202 -1.472 3.526", "O -2.969 2.112 -0.351", "O -2.046 2.126 2.016", "H 0.230 -2.946 -3.209", "H 2.963 -3.313 -0.716", "H 3.548 -2.864 -3.000", "H 5.559 -0.740 -0.992", "H 4.297 0.513 -4.197", "H 4.831 2.322 -2.714", "H 1.569 2.936 -4.127", "H 0.209 -0.142 -4.875", "H -1.171 0.595 -3.059", "H -0.232 3.473 -1.086", "H 2.043 3.915 -0.530", "H 0.564 1.550 1.779", "H 4.042 1.636 1.294", "H 3.387 -0.575 1.877", "H -1.352 -0.081 0.102", "H -3.145 1.207 -0.658", "H -5.442 -2.152 3.395", "H -2.536 1.399 2.581", "H -0.073 -0.509 3.555", "H -1.681 -1.804 3.435", "H 0.172 -1.751 2.671", "H -2.292 2.457 -0.958", "H -3.144 -1.049 0.826", "H -2.424 2.107 1.048", "H -1.092 1.880 1.962"], "intermediate 2": ["F -0.181 1.491 3.386", "Si 0.242 1.051 1.892", "F 0.544 2.483 1.187", "Si 2.160 -0.259 1.866", "Si 3.063 -0.322 -0.314", "Si 2.788 -2.322 -1.517", "Si 2.907 -4.155 -0.061", "Si 1.118 -4.016 1.451", "Si 1.664 -2.292 2.940", "Si -0.926 -3.678 0.339", "Si -0.989 -1.804 -1.083", "Si 0.709 -2.362 -2.605", "O -1.118 0.430 1.251", "O -3.529 1.482 1.263", "P -3.569 2.686 0.260", "O -5.031 3.263 0.413", "O -3.372 2.328 -1.174", "O -2.540 3.719 0.803", "O -1.242 1.346 -2.088", "O -1.232 5.061 -0.909", "O 0.586 3.083 -1.571", "H 3.096 0.526 2.723", "H 2.499 0.831 -1.070", "H 4.519 -0.057 -0.136", "H 3.926 -2.380 -2.485", "H 4.204 -4.185 0.674", "H 2.815 -5.414 -0.854", "H 1.062 -5.270 2.263", "H 0.571 -2.033 3.918", "H 2.878 -2.676 3.715", "H -1.961 -3.576 1.415", "H -1.205 -4.981 -0.343", "H -2.216 -2.180 -1.888", "H 0.610 -3.698 -3.274", "H 0.790 -1.368 -3.720", "H -0.475 1.992 -1.888", "H -1.060 -0.198 0.445", "H -2.628 1.040 1.322", "H -5.274 3.579 1.301", "H -2.024 4.290 0.109", "H -1.070 0.483 -1.601", "H -2.119 1.751 -1.701", "H -0.510 4.461 -1.210", "H -0.788 5.828 -0.515", "H 1.309 3.158 -2.215", "H 1.002 2.866 -0.718"], "saddle 4": ["F -0.395 1.441 3.543", "Si 0.318 1.288 2.096", "F 0.833 2.824 1.842", "Si 2.145 -0.146 2.199", "Si 3.260 -0.078 0.121", "Si 3.033 -1.979 -1.240", "Si 3.081 -3.914 0.084", "Si 1.187 -3.939 1.469", "Si 1.447 -2.229 3.055", "Si -0.779 -3.637 0.220", "Si -0.731 -1.526 -0.810", "Si 0.988 -1.839 -2.381", "O -0.802 0.964 0.989", "O -3.241 1.697 0.933", "P -3.672 2.948 0.107", "O -5.042 3.428 0.726", "O -4.024 2.502 -1.343", "O -2.714 4.092 0.194", "O -2.317 1.178 -2.667", "O -0.283 4.125 -0.337", "O 0.167 2.282 -2.073", "H 3.035 0.486 3.216", "H 2.763 1.125 -0.608", "H 4.699 0.160 0.426", "H 4.200 -1.983 -2.172", "H 4.324 -3.966 0.905", "H 3.079 -5.115 -0.799", "H 1.156 -5.223 2.234", "H 0.182 -2.006 3.811", "H 2.486 -2.637 4.043", "H -1.917 -3.762 1.182", "H -0.896 -4.809 -0.701", "H -1.958 -1.580 -1.705", "H 0.868 -3.049 -3.251", "H 1.099 -0.676 -3.314", "H -2.287 0.254 -2.360", "H -0.713 0.017 0.317", "H -2.247 1.442 0.947", "H -5.781 2.796 0.669", "H -1.313 4.095 -0.118", "H -1.419 1.541 -2.485", "H -3.315 1.950 -1.865", "H -0.089 3.413 -1.048", "H 0.193 3.842 0.474", "H 0.646 2.590 -2.860", "H 0.747 1.615 -1.665"], "intermediate 3": ["F 3.016 -0.301 -0.068", "Si 1.681 0.587 0.373", "F 2.648 1.481 1.473", "Si 0.146 -0.127 1.996", "Si -0.126 1.664 3.487", "Si -0.797 3.573 2.289", "Si -2.842 3.099 1.232", "Si -2.571 1.327 -0.287", "Si -1.911 -0.551 0.959", "Si -1.027 2.026 -1.912", "Si 1.038 2.455 -0.893", "Si 0.749 4.213 0.636", "O -0.984 -4.498 0.887", "O -0.435 -1.968 -2.679", "P 0.912 -1.505 -2.065", "O 1.632 -0.836 -3.273", "O 0.690 -0.563 -0.904", "O 1.762 -2.741 -1.645", "O 3.892 0.274 -2.710", "O 1.596 -3.617 0.724", "O -1.576 -4.037 -1.758", "H 0.635 -1.341 2.718", "H -1.181 1.363 4.497", "H 1.134 1.940 4.232", "H -0.994 4.707 3.241", "H -3.331 4.314 0.519", "H -3.865 2.739 2.255", "H -3.886 1.048 -0.939", "H -2.963 -0.770 1.996", "H -1.867 -1.772 0.118", "H -1.566 3.279 -2.518", "H -0.907 1.029 -3.007", "H 2.070 2.818 -1.910", "H 2.045 4.593 1.265", "H 0.213 5.429 -0.042", "H -1.051 -5.433 1.141", "H -1.564 -4.026 1.506", "H 3.847 1.236 -2.830", "H 0.664 -3.911 0.872", "H -0.898 -2.797 -2.265", "H 3.931 0.145 -1.744", "H 1.689 -3.059 -0.661", "H 1.775 -2.954 1.409", "H 2.524 -0.377 -3.073", "H -1.408 -4.194 -0.796", "H -2.539 -3.959 -1.844"]}, "run_times": ["search by a learned potential (OrbMol-v2) plus a model of solvation (46 atoms): 1,275 s on 32 vCPUs (Intel Xeon).", "convergence of saddles, with the descents to their ends, by B3LYP-D4 in C-PCM water, in PySCF, 7 runs (46 atoms): 2,299 to 7,360 s each on 32 vCPUs (AMD EPYC, Intel Xeon).", "relaxation of the lowest candidates by B3LYP-D4 in C-PCM water, in PySCF, 6 runs (46 atoms): 2,132 to 3,259 s each on 32 vCPUs (AMD EPYC, Intel Xeon).", "vibrations by B3LYP-D4 in C-PCM water, in PySCF, 42 runs (26 to 46 atoms): 917 to 4,817 s each on 32 vCPUs (AMD EPYC, Intel Xeon).", "def2-TZVPD single points in PySCF, in four functionals in SMD water, and in ωB97M-V also in C-PCM and a vacuum, 12 runs (46 atoms): 942 to 2,333 s each on 32 vCPUs (AMD EPYC, Intel Xeon).", "search by a learned potential (OrbMol-v2) plus a model of solvation, 5 runs (20 to 46 atoms): 50 to 1,785 s each on 16 vCPUs (AMD EPYC, Intel Xeon).", "relaxation of the lowest candidates by B3LYP-D4 in C-PCM water, in PySCF, 2 runs (26 to 29 atoms): 85 to 748 s each on 16 vCPUs (AMD EPYC).", "relaxation of the lowest candidates by B3LYP-D4 in C-PCM water, in PySCF, 2 runs (20 atoms): 146 to 182 s each on 8 vCPUs (AMD EPYC).", "vibrations by B3LYP-D4 in C-PCM water, in PySCF, 2 runs (20 atoms): 343 to 352 s each on 16 vCPUs (AMD EPYC, Intel Xeon).", "def2-TZVPD single points in PySCF, in four functionals in SMD water, and in ωB97M-V also in C-PCM and a vacuum, 3 runs (3 to 20 atoms): 18 to 464 s each on 4 vCPUs (AMD EPYC, Intel Xeon).", "search by a learned potential (OrbMol-v2) plus a model of solvation (3 atoms): 10 s on 4 vCPUs (AMD EPYC).", "relaxation of the lowest candidates by B3LYP-D4 in C-PCM water, in PySCF (3 atoms): 17 s on 4 vCPUs (AMD EPYC).", "vibrations by B3LYP-D4 in C-PCM water, in PySCF (3 atoms): 7 s on 4 vCPUs (AMD EPYC).", "def2-TZVPD single points in PySCF, in four functionals in SMD water, and in ωB97M-V also in C-PCM and a vacuum, 2 runs (26 to 29 atoms): 649 to 900 s each on 8 vCPUs (AMD EPYC)."]}